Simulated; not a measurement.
{"formula": "NaLiTlF5", "space_group": "C2/c", "property": "orbital make-up of the electronic states", "method": {"name": "r²SCAN, with Löwdin's projections of the states", "program": "our DFT code", "known_error": "In our tests on 61 crystals, our DFT code and VASP agreed within 0.05 eV on a centre and 1 point on a share nine times in ten, but another choice of orbitals often changes a share by 10 to 60% of itself, and typically moves a centre by 0.1 eV, or by 0.3 for an early metal's d and 0.7 for a metal's p."}, "notes": ["Our DFT code projects the states on free atoms' orbitals, made orthogonal by Löwdin's method, and our own script averages over energy, so counts and shares are approximate.", "A shell's centre is the mean energy of the middle 80% of its filled states, over all its element's atoms, and its marks are the means around their 10% and 90% points. Its count includes its share of the bonds, so a formally empty shell has one too.", "What a shell has below the lowest energy that is counted, as in the 2s bands of N, O and F, is left out, so its count can be short.", "Energies are from the valence-band top, and states are counted down to −12 eV, or −17 for Tl 6s. A shell may have gaps between its marks, so its centre is a mean and needn't be a level. Weight in a distant band can pull a mark far out, and the centre too.", "The shares of the highest filled and the lowest empty state are means over any states that are degenerate with them. Those within 0.3 eV can differ, since a flatter band nearby can outweigh that state.", "The rest of the states lies in shells that aren't named, such as most elements' outer s, or in no orbital, as between the atoms. Most metals' empty p shells aren't projected on, so their neighbours' counts and shares take in part of that weight.", "These states are calculated without spin–orbit coupling, which would split Tl 6p.", "The remaining notes are on the crystal's structure and ground state.", "The gap of a halide in r²SCAN is typically 25 to 35% too narrow, by our tests."], "values": {"filled_shells": {"Tl 6s": {"electrons_per_atom": 0.6, "centre_eV": -4.4, "lower_mark_eV": -4.7, "upper_mark_eV": -3.9}, "Tl 6p": {"electrons_per_atom": 0.5, "centre_eV": -2.26, "lower_mark_eV": -2.8, "upper_mark_eV": -1.4}, "F 2p": {"electrons_per_atom": 5.7, "centre_eV": -1.28, "lower_mark_eV": -3.0, "upper_mark_eV": -0.4}}, "shares_within_0.3_eV_of_the_valence_band_top_percent": {"F 2p": 90, "the rest": 10}, "shares_within_0.3_eV_of_the_conduction_band_bottom_percent": {"Tl 6s": 42, "F 2p": 26, "Tl 6p": 1, "the rest": 31}, "shares_of_the_highest_filled_state_percent": {"F 2p": 90, "the rest": 10}, "shares_of_the_lowest_empty_state_percent": {"Tl 6s": 40, "F 2p": 24, "the rest": 36}}, "structure": {"cell": {"a": 6.752, "b": 9.407, "c": 7.82, "beta": 112.34}, "sites": [["Na", "4e", 0, 0.3573, 0.25], ["Li", "4e", 0, 0.687, 0.25], ["Tl", "4a", 0, 0, 0], ["F", "4e", 0, 0.1119, 0.25], ["F", "8f", 0.1394, 0.1899, 0.6495], ["F", "8f", 0.1709, 0.4401, 0.926]], "relaxed_in": "r²SCAN", "starting_structure": "a calculated one from the Alexandria database"}, "ground_state": {"method": "r²SCAN", "program": "our DFT code", "energy_above_hull_meV_per_atom": 44, "magnetic_order": "none"}, "run_times": {"this_property": ["Our DFT code, r²SCAN single point with density of states (16 atoms, 100 k-points, 968-point k-mesh for the density of states): 26 s on 16 vCPUs (Intel Xeon)."]}}